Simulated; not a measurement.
{"formula": "BP", "space_group": "F-43m", "property": "the optical frequencies, with the atoms that move in each", "method": {"name": "lattice dynamics at Γ, starting from the crystal as relaxed in PBE0", "program": "our DFT code", "run_in": "PBE0", "as_run": ["Our DFT code calculated the vibrations at Γ by perturbation theory in PBE0, for the relaxed crystal."], "in_general": "The harmonic frequencies at the zone centre of the primitive cell are calculated in the ground state's own method and magnetic order, for a metal or an insulator. They leave out the longitudinal shift, anharmonicity and the rest of the zone, so they can't show that a crystal is stable. Against 15 or more crystals' measurements, r²SCAN's and HSE06's highest frequency was typically 2 or 3% off, more if soft. Our DFT code gives the force constants, or VASP the forces on displaced atoms, from which our own scripts take them. The scripts impose the crystal's symmetry and the acoustic sum rule, and find the modes."}, "notes": ["Our DFT code calculated the vibrations at Γ by perturbation theory in PBE0, for the relaxed crystal."], "values": {"lowest_optical_vibration_at_Γ_in_cm⁻¹": 846, "highest_vibration_at_Γ_without_the_longitudinal_shift_in_cm⁻¹": 846}, "structure": {"cell": {"a": 4.524}, "sites": [["B", "4a", 0, 0, 0], ["P", "4c", 0.25, 0.25, 0.25]], "relaxed_in": "PBE0", "starting_structure": "a measured one from the Crystallography Open Database"}, "notes_on_the_results": {"notes": ["Optical vibrations at Γ in cm⁻¹: 846 (×3). Its kinetic energy is 74% B and 26% P. In a polar crystal these are the transverse frequencies.", "Each element's frequency in cm⁻¹, if one of its atoms moved in every primitive cell, all in step, with the other atoms held, as a root mean square over sites and directions: B 729 and P 430. That leaves out the forces between an atom and its own copies, the nearest 3.2 Å away, so an atom that moved alone could be far faster. The root mean square of all the frequencies at Γ, with the three acoustic ones as zero, is 598 cm⁻¹."]}, "run_times": {"this_calculation": ["Our DFT code, PBE0 DFPT Γ-point phonons with their ground state (2 atoms, 7×7×7 k-mesh): 8 s on 16 vCPUs (Intel Xeon)."]}}